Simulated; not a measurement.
{"formula": "Cd3BeSe4", "space_group": "P-43m", "property": "point defect", "of": {"defect": "Li on Be's site"}, "method": {"name": "DD-RSH-CAM supercell at one k-point, with the atoms held where r²SCAN+rVV10 left them after a search in PBEsol, and corrected for its size", "program": "VASP 6.6.1, with our DFT code for the band gap and the permittivities, and pydefect 0.10.1 for the correction", "known_error": "Four deep acceptors' levels were 0.4 to 1.2 eV deeper than measured."}, "notes": ["Charges from +1 to −1 were calculated, in a supercell of 48 atoms whose images lie 10.1 Å apart. There, at one mean-value k-point, away from Γ, VASP relaxed nine defect structures with PBEsol, and then, with r²SCAN+rVV10, the best at each charge that the defect held. A relaxation stops, often at its first step in the second functional, once it is predicted to gain under 4 meV more in the first or 8 meV in the second, and that gain is counted. One that runs out of steps may have up to 50 meV left. The size correction (after Kumagai and Oba) uses a static permittivity of 9.6.", "This Li has no valence electron left to give once the defect's charge is −1, so at +1 the further holes are on the host's atoms. Only the nearest neighbours are listed, so longer bonds may be left out.", "The remaining notes are on the crystal's structure and ground state.", "The gap in r²SCAN+rVV10 is typically 20 to 30% too narrow, by our tests."], "caution": "Some of these results are doubtful; see the notes after them.", "structure": {"cell": {"a": 5.855}, "sites": [["Cd", "3c", 0, 0.5, 0.5], ["Be", "1a", 0, 0, 0], ["Se", "4e", 0.2238, 0.2238, 0.2238]], "relaxed_in": "r²SCAN+rVV10", "starting_structure": "a calculated one from the Alexandria database"}, "values": {"host_band_gap_eV": 2.6, "stable_charges": null, "transition_levels": [{"charges": "+1/-1", "above_valence_band_eV": null, "below_conduction_band_eV": null}]}, "ground_state": {"method": "r²SCAN+rVV10", "program": "our DFT code", "energy_above_hull_meV_per_atom": 37, "magnetic_order": "none"}, "notes_on_the_results": {"notes": ["VASP then ran DD-RSH-CAM on three of the defect's structures and on the perfect cell, with the atoms held. Those are the states that were stable in r²SCAN or might become so, and the hybrid hasn't tested any other charge. The valence-band top is the perfect cell's highest level, moved by r²SCAN's step from its k-point to the true top, and the gap of 2.6 eV is DD-RSH-CAM's by our DFT code. DD-RSH-CAM's share of exact exchange falls from 100% at short range to 16% at long range, which is the inverse of the crystal's electronic permittivity, and is half way between at 0.4 Å.", "As the Fermi level rises through the gap, the defect's charge seems to go from +1 to −1. (+1/−1) isn't settled: at a charge of 0, no state was found that holds its hole, but with a calculated band mass of 1.7 free-electron masses that would be bound too tightly for a hydrogen-like model. Whatever that state's energy, the charges +1 and −1 cross 0.35 eV above the valence-band top and 2.25 eV below the conduction-band bottom, so the acceptor level is at least that deep. The charge of +1 may not be stable at all, since the state at a charge of 0 may lie lower.", "Counting from the valence-band top, the study from r²SCAN+rVV10's energies, in HSE06's gap of 2.1 eV, has (0/−1) not settled.", "At a charge of −1, it has 4 Se at 2.47 to 2.51 Å, where Be had 4 Se at 2.27 Å. At a charge of +1, it has 4 Se at 2.38 to 2.53 Å, where Be had 4 Se at 2.27 Å, and lies 0.7 Å off the site, and two Se have formed a bond of 2.43 Å.", "In DD-RSH-CAM some of the charge is in a band at a charge of 0, so that state is left out.", "These further numbers aren't settled. A state at a charge of 0 isn't counted, since some of the charge is in a band. If it is counted, then by DD-RSH-CAM's own states, at +1, 0 and −1, the metastable (0/−1) lies 0.33 eV above the valence-band top. The energy of so spread a hole depends on the cell. At its one k-point, the perfect crystal's highest filled level lies 0.15 eV below the valence-band top, and the hole gains up to 0.27 eV by exchange with itself."]}, "run_times": {"this_property": ["Our DFT code, r²SCAN DFPT permittivity and Born charges with their ground state (8 atoms, 5×5×5 k-mesh, further k-points of its own for the field's response): 50 s on 4 vCPUs (Intel Xeon 6975P-C).", "Our DFT code, RPA@r²SCAN dielectric matrix at one q-point with its ground state (8 atoms, 4 k-points, 837 empty bands, 150 eV screening cutoff): 11 s on 16 vCPUs (AMD EPYC).", "Our DFT code, DD-RSH-CAM single point (8 atoms, 54 k-points): 17 s on 16 vCPUs (AMD EPYC).", "Our DFT code, DD-RSH-CAM's screened stand-in single point with band energies (8 atoms, 54 k-points, bands at 1 k-point): 24 s on 16 vCPUs (AMD EPYC).", "Our DFT code, r²SCAN single point, 2 runs (8 atoms): 6 s (54 k-points) and 11 s (256 k-points) on 4 vCPUs (AMD EPYC).", "Our DFT code, r²SCAN single point with band energies, 2 runs (8 atoms, 54 k-points): 7 s (bands at 6 k-points) and 8 s (bands at 19 k-points) on 4 vCPUs (AMD EPYC).", "Our DFT code, HSE06 single point with band energies (8 atoms, 54 k-points, bands at 1 k-point): 24 s on 16 vCPUs (AMD EPYC).", "Our DFT code, r²SCAN single point with band energies (8 atoms, 5×5×5 k-mesh, bands at 4 k-points): 7 s on 4 vCPUs (AMD EPYC).", "Our DFT code, r²SCAN DFPT Γ-point phonons, permittivity and Born charges with their ground state (8 atoms, 5×5×5 k-mesh, further k-points of its own for the field's response): 39 s on 16 vCPUs (AMD EPYC).", "pydefect, finite-size charge corrections, 13 runs: 2 s each on 4 vCPUs (AMD EPYC), summing to 26 s.", "Its runs, timed or not, include those on the perfect crystal, and the semilocal search for the defect's structures."]}}